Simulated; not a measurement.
{"formula": "CdFeSn(PO4)3", "space_group": "R3c", "property": "relaxed structure and formation energy", "method": {"name": "r²SCAN+U (U = 2.5 eV on Fe)", "program": "dft", "known_error": "On oxides and halides with a U in our tests, it missed measured formation enthalpies by 0.03 eV per atom and volumes by 1% on average. Its competing phases and elements may have used any of our builds. Put on one zero, their energies agreed within 0.13 meV per atom in nine of ten, but about one magnetic run in fifty ended in another state."}, "notes": ["A learned potential took the relaxation's first steps, and DFT finished it. No distortion of lower symmetry was looked for, except any that an order of spins or orbitals brings, so the crystal may be unstable against one.", "The values with spin–orbit coupling rest on a further run, with no atom moved and the spins started along c. All the others leave it out.", "The hull is built from a list of measured and predicted phases of these elements, in the same method. Most of those were relaxed by a learned potential and then loosely by DFT, which in a few left the potential's cell as it was.", "The energies of the metals with a U, and of O₂, F₂ and Cl₂, each have a shift that is fitted to measured formation enthalpies.", "A label such as O1 counts that element's sites, in the structure's order.", "Our list of phases has no other structure of this formula, so none was compared.", "The relaxed crystal is itself among the listed phases, one from the Materials Project.", "In our tests on oxides, the gap in r²SCAN with a U missed measured ones by 0.5 eV on average, and was about as often too wide as too narrow.", "r²SCAN+U can choose the wrong magnetic order, or give one to a crystal that really has none."], "values": {"formation_energy_eV_per_atom": -2.235, "energy_above_hull_meV_per_atom": 0, "band_gap_eV": 2.97, "gap_is_direct": false, "least_direct_gap_eV": 2.98, "density_g_per_cm3": 4.06, "volume_Å3_per_atom": 12.99, "magnetic_order": "antiferromagnetic", "kind_of_order_is_decided_in_this_method": true, "net_moment_μB_per_formula_unit": 0.0, "formation_energy_with_spin_orbit_eV_per_atom": -2.233, "band_gap_with_spin_orbit_eV": 2.97, "dimensions_of_bonding": 3, "is_polar": true, "nearest_neighbours_Å": {"P–O": 1.51, "Fe–O": 1.94, "Sn–O": 1.99, "Cd–O": 2.3}, "neighbours": {"Cd": "6 O (3 at 2.30 and 3 at 2.37 Å)", "Fe": "6 O (3 at 1.94 and 3 at 2.08 Å) [FeO₆ octahedron, angles 79 to 97°]", "Sn": "6 O (3 at 1.99 and 3 at 2.06 Å) [SnO₆ octahedron, angles 79 to 98°]", "P": "4 O (1 at 1.51, 2 at 1.53 and 1 at 1.56 Å)", "O1": "1 P at 1.51 Å and 1 Fe at 1.94 Å (P–O–Fe 155°)", "O2": "1 P at 1.56 Å, 1 Sn at 2.06 Å (P–O–Sn 135°) and 1 Cd at 2.37 Å", "O3": "1 P at 1.53 Å and 1 Sn at 1.99 Å (P–O–Sn 150°)", "O4": "1 P at 1.53 Å, 1 Fe at 2.08 Å and 1 Cd at 2.30 Å"}, "shortest_distances_of_other_pairs_Å": {"Cd–Fe": 3.13, "Cd–Sn": 3.22}, "lowest_mixture_of_other_formulas": [{"formula": "CdSn4(PO4)6", "space_group": "R-3", "share_of_atoms": 0.389, "formation_energy_eV_per_atom": -2.284, "structure_is_by_analogy": true}, {"formula": "FePO4", "space_group": "P-1", "share_of_atoms": 0.333, "formation_energy_eV_per_atom": -2.197, "structure_is_from": "the Materials Project"}, {"formula": "Cd2P2O7", "space_group": "P-1", "share_of_atoms": 0.244, "formation_energy_eV_per_atom": -2.222, "structure_is_from": "the Materials Project"}, {"formula": "SnO2", "space_group": "P4_2/mnm", "share_of_atoms": 0.033, "formation_energy_eV_per_atom": -1.968, "structure_is_from": "the Materials Project"}], "energy_above_that_mixture_meV_per_atom": -5}, "structure": {"cell": {"a": 8.645, "c": 21.684}, "sites": [["Cd", "6a", 0, 0, -0.0007], ["Fe", "6a", 0, 0, 0.1437], ["Sn", "6a", 0, 0, 0.3508], ["P", "18b", 0.0019, 0.2944, 0.2458], ["O", "18b", 0.0015, 0.1948, 0.1885], ["O", "18b", 0.0162, 0.1834, 0.9152], ["O", "18b", 0.1378, 0.4601, 0.9726], ["O", "18b", 0.1692, 0.4802, 0.2451]], "relaxed_in": "r²SCAN+U (U = 2.5 eV on Fe)", "before_relaxation": {"source": "a calculated one from the Materials Project", "space_group": "R3c", "cell": {"a": 8.732, "c": 22.016}, "sites": [["Cd", "6a", 0, 0, 0], ["Fe", "6a", 0, 0, 0.1445], ["Sn", "6a", 0, 0, 0.3506], ["P", "18b", 0.0025, 0.2938, 0.2458], ["O", "18b", 0.0075, 0.1972, 0.1888], ["O", "18b", 0.0216, 0.1867, 0.9147], ["O", "18b", 0.1386, 0.4601, 0.9721], ["O", "18b", 0.1681, 0.4805, 0.2459]]}}, "notes_on_the_results": {"notes": ["Through its 6 O, Cd shares faces with 1 Fe and 1 Sn, and corners with 6 P. Through its 6 O, Fe shares a face with 1 Cd, and corners with 6 P. Through its 6 O, Sn shares a face with 1 Cd, and corners with 6 P. Through its 4 O, P shares corners with 2 Cd, 2 Fe and 2 Sn.", "The formation energy is relative to hcp Cd, Fe's fitted energy, grey Sn, black P (measured enthalpies usually start from red P or else from white P, which lies higher) and O₂'s fitted energy.", "The FePO₄ in the mixture lies 17 meV per atom below a measured form, which is in space group P3_121 (COD 1518115).", "Occupations of the d shells' natural orbitals, out of 1 for each spin, with U = 2.5 eV on Fe: Fe, majority 1.00, 0.99 × 4 and minority 0.21 × 2, 0.10 × 2, 0.07.", "The band gap is indirect, from Γ to the zone-boundary point k = (0, 0, 1.5). The least direct gap lies at Γ. Here k is in the reciprocal axes of the conventional cell."]}, "run_times": {"relaxation_and_ground_state": ["The learned potential PET-OMat, first guess at the structure, which DFT may not use (36 atoms): 22 s on 4 vCPUs (Intel Xeon).", "r²SCAN+U single point, 3 runs (36 atoms, 3×3×3 k-mesh, spin-polarised): from 47 s (light settings) to 49 s on 4 vCPUs (Intel Xeon), summing to 2.4 min.", "r²SCAN+U single point, 7 runs (spin-polarised): from 13 s (36 atoms, 3×3×3 k-mesh, light settings) to 77 s (36 atoms, 108 k-points) on 16 vCPUs (Intel Xeon), summing to 4.7 min.", "r²SCAN+U relaxation (36 atoms, 3×3×3 k-mesh, spin-polarised, 6 steps): 13 s on 16 vCPUs (AMD EPYC).", "r²SCAN+U single point (36 atoms, 3×3×3 k-mesh, light settings): 61 s on 4 vCPUs (Intel Xeon).", "r²SCAN+U single point with band energies, 3 runs (36 atoms, spin-polarised): from 20 s (16 k-points, bands at 9 k-points) to 2.2 min (108 k-points, bands at 44 k-points) on 16 vCPUs (Intel Xeon), summing to 3.9 min.", "r²SCAN+U+SOC single point with band energies (36 atoms, 16 k-points, bands at 9 k-points): 69 s on 16 vCPUs (Intel Xeon).", "Together these used 2.9 vCPU-hours."]}}